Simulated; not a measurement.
{"film": "RhAl", "face": "RhAl(110)", "precursor": "Rh(CH2CHCH2)(CO)2", "co_reactants": ["Al(CH3)3", "H2"], "about": "A calculated cycle of thermal atomic layer deposition (ALD), in growth on one face of the film itself, so it says nothing of nucleation on another material. Its values are calculated, and use a measurement only where they say so. The precursor and the process may never have been tried, and volatility wasn't calculated. * marks an adsorbed species, (g) a gas and (s) a solid. Formulas show which atoms are joined, and no multiple bonds.", "caveat": "In rev-vdW-DF2's tests of this slab with Cl, CO and an adatom, a finer k-mesh than the energies' moved an energy of adsorption by up to 0.04 eV (2.3%), a wider cell (where the site was the same) by 0.009 eV (0.5%), and more held layers by 0.06 eV (3.7%), where the percentages are of those energies' mean size.", "series": ["Thermal ALD on RhAl(110) with Al(CH3)3 and then H2, in which the metal's precursor changes", "Thermal ALD on RhAl(110) from Rh(CH2CHCH2)(CO)2, in which the co-reactant changes", "Thermal ALD from Rh(CH2CHCH2)(CO)2 and Al(CH3)3 and then H2, in which the film or its face changes"], "conditions": "Rh(CH2CHCH2)(CO)2 at 10 Pa for 2 s, then Al(CH3)3 at 100 Pa for 10 s, then H2 at 100 Pa for 10 s, each followed by 5 s in vacuum. Single Al(CH3)3 units are in equilibrium with larger molecules, which are taken to land as such units with no barrier.", "method": {"slab": "The slab was cut from the crystal at rev-vdW-DF2's lattice (a = 2.990 Å), and is 6.4 Å thick, with its lowest 50% of atoms held and Al and Rh outermost. In rev-vdW-DF2 it had the lowest surface energy of 8 endings of 5 low-index faces that aren't polar, each in its smallest cell, at chemical potentials midway between those of the film's equilibria with its two neighbouring solids.", "dft": "Plane-wave PAW DFT in our DFT code. Each adsorbed fragment and each step was calculated alone on a slab about 11 to 14 Å wide. Learned potentials proposed poses and paths, and rev-vdW-DF2 gave the structures and the adsorbates' harmonic vibrations. r²SCAN+rVV10, optB88-vdW and RPBE are single points on those. optB88-vdW is close kin to rev-vdW-DF2, so their agreement shows little. RPBE has no dispersion, and can leave a molecule unbound on those structures, which acts as a false barrier to its landing, so its kinetics means little for bulky precursors.", "network": "The steps were listed by rule: the loss of each ligand, the scissions of small fragments, chosen transfers of H and of ligands, and the ways to volatile products. A step outside that list may be faster. A metal complex or silane that any of our cycles doses is taken only in the pose in which it lands, even where a step makes it on the face. Some have a form that is lower by 0.2 to about 2 eV, so such a step can be far too slow. A larger ligand breaks down only by the one or two routes that a rough search with the learned potential PET-MAD found easiest, and takes H in one order. That choice matters: for one Ru precursor, adding other cycles' carbon fragments cut the growth 7 to 600 times, and the precursor's own deposition thousands of times. The co-reactant by itself runs on all this cycle's steps, which depend on the precursor's ligands, so its own deposit, and whether growth counts as self-limited, can differ greatly between cycles on one face.", "rates": "Harmonic transition-state theory, on the adsorbates' own modes less a saddle's lowest, with those under 50 cm⁻¹ raised to that, and ideal gases with their full entropy. There's no tunnelling, and equivalent paths count once. Diffusion and a molecule's landing in its adsorbed state are assumed to have no barrier. An atom joins or leaves a solid, with no barrier, as a bare adatom. On a flat face a lone one usually lies well above the solid, so the last ligand may leave more easily at a real step or island. A metal atom can also do so with one of the face's O, as at a kink, and in a further run with one halogen. Either can give etching, which may or may not be real. Where DFT's layers of a compound film's own elements, or of Al or Zn, gather into islands, atoms also pass straight between those and the solids, which can speed etching as well as growth, though a step's values are a lone adatom's. Other atoms first have to leave theirs.", "simulation": "Our own mean-field rate equations, with 15 sites a nm² and nothing fitted to measurements, ran from the clean face for up to 100 cycles. Residues can go on building up for thousands, so even a growth that isn't marked as still changing may later fall, or stop. By-products never return, one with a metal, Si or B but no C or H leaves no faster than its vapour pressure in that functional allows (where it isn't also a reactant, and the calculated solids and 100 Pa of O2 can make it up; RPBE's is often many powers of ten above the others', and can give false etching), and the face keeps its structure. In a cycle, residues stay on top and block the face, and a solid that their chemical potentials favour is only noted. The precursor was also run by itself, on the steps that all its cycles on this face share, and once more with its metal's carbides, nitrides, oxides and phosphides free to grow and one atomic layer of the film within reach. Any carbon of its own can also become graphite, with no barrier, in a third such run, and in no other. In those three its own O, and its N except on a nitride, are crowded as its other fragments are. No other solid has a surface of its own, so the model can miss the growth of an oxide that ends a real window. The cycles ended sooner only where they repeated exactly, or were very slow to integrate. Any others are marked as still changing if their deposit varied by over 5% plus 0.005 atoms a nm² in the last 30, unless they swing. A swing's mean can depend on the time steps. The metal and each calculated compound of the film's two elements can grow, with no barrier to nucleation or to mixing, though a bare metal atom reaches a compound only through its pure solid, and one atomic layer of the earlier film can react in each cycle, or in the whole of a reactant's run by itself. Many windows rest on that depth. Bare foreign adatoms that are under 1e-20 a site name no solid, unless the face also holds islands of them, or bare carbon chains.", "crowding": "A fragment's binding weakens as in DFT's layers of it, or of one with the same two or more atoms other than H, and steeply beyond the densest, which a small cell can make too sharp for a large ligand. Any other, and NH3, is raised by the layer's spreading pressure times its van der Waals footprint, and if it's volatile by at most its binding. Any attraction in DFT's layers is left out, unless single atoms gather into islands. A gas with a calculated vapour pressure counts as volatile above 1e-4 Pa, a sharp switch that can itself start or stop the growth. Only this cycle's own layers lend their curves, so another cycle on this face may crowd the same fragment differently. A molecule that may lie on top of the layer takes almost no room, so one that evaporates slowly can pile up past a layer. A metal complex's saddle is raised as its reactants are, and any other by the mean of its two sides. There are no hydrogen bonds between unlike species, so NH3 and H2O are hindered too much. In 5678 of our rev-vdW-DF2 calculations of a fragment or a saddle in a layer of another, made after this rule was chosen, the mean rise was 0.52 eV, and 0.80 eV by this rule, whose mean error was 0.50 eV (77% of the rises' mean size). 40% of those layers were of O, CO, Cl or F, and 75% on pure metals. A full layer can jam, since a step's products need their whole size in it, which can give a false lack of growth. Growth can be very sensitive to those sizes: making one residue 7% smaller cut one cycle's a hundredfold, and giving fragments that differ only in H their own sizes, in place of one, moved some onsets by over 200 K, in several functionals alike. The model also assumes that H crowds only H, that bare metal atoms crowd only each other, that a co-reactant's own O, N, halogen, Si, B, Al or Zn species crowd only each other (but for O beside a halide or oxide precursor), and that all the rest crowd each other. In DFT's layers those groups do crowd each other. The assumption stands in for a real layer's defects and for reactions on top of it, so the groups' amounts can add up to more than a real face holds. One further run has a single group. Where a layer was calculated in two cells, and its lone fragment binds more strongly in the wider one than in the narrower, that gain is left out, as is any smaller repulsion."}, "checks_against_measurements": ["This model missed our pass mark against published processes (70% of each outcome right, and temperatures within 50 K, better than guessing their median and 75% in order). So did an earlier version, whose cases guided its changes. It ran at its own doses, on flat faces, and is fitted to no case, but wasn't built blind to any. Growth counted, self-limited or not, at any temperature that the paper tried, unless one foreign solid stayed favoured. The figures are rev-vdW-DF2's. Its new cases are too few for a pass. Of 6 processes that grew the metal, it grew it in 3, but all of those are just old cases with one more dose. In 6 that grew an oxide or a nitride, it grew no metal, but nothing else either. For 7 precursors, its temperatures of decomposition were a mean 219 K from the published ones (42% of the absolute temperature; +162 K with its sign), or 120 K (23%; +40 K) if their carbon can become graphite, against 85 K for guessing their median. Many of the published ones are only upper bounds, and one is disputed. On the old cases, which are no test of the changes, it grew the metal in 19 of the 24 that did (RPBE in 4, and rev-vdW-DF2 in 2 if every adsorbate crowds every other), and wrongly in 3 of the 11 that didn't. It was off by 78 K (16%; +58 K) in 18 lowest reported temperatures of growth, against 47 K for guessing, and by 267 K (50%; +255 K) in 8 of decomposition, or 126 K (24%; +37 K) with graphite, against 86 K. Temperatures outside 50 to 650 °C count as those ends, and without graphite 9 of the 15 precursors didn't decompose below 650 °C. Most of the processes that grew the metal burn the ligands of Ru, Rh or Ir, and none confirms the model's growth from a chloride, or of a silicide or an aluminide.", "Against the tabulated enthalpies of 26 whole reactions of 12 precursors (halides, carbonyls and RuO₄), for each molecule of precursor, the mean absolute error was 1.57 eV (47% of the mean size) in rev-vdW-DF2, 1.59 (47%) in r²SCAN+rVV10, 1.94 (57%) in optB88-vdW and 1.76 (52%) in RPBE. Every one was too far uphill in every method, so the methods' spread doesn't show this error. VASP repeated three of them in all but RPBE, and was a further 0.05 to 0.36 eV uphill (2% to 13% of the error). In rev-vdW-DF2, 93 differences between them of over 0.3 eV (5.1 on average) were 15% off, and 95% had the right sign. So rev-vdW-DF2 missed our pass mark (0.5 eV and 15%). For 3 that burn two precursors' ligands, the mean absolute error was 5.53 eV (8.9% of the mean size) in rev-vdW-DF2, 4.46 (7.1%) in r²SCAN+rVV10, 5.67 (9.1%) in optB88-vdW and 4.88 (7.8%) in RPBE. So rev-vdW-DF2 missed our pass mark (the same).", "Against 15 barriers of small molecules on Ru, Rh, Ir and NiAl, derived from measurements (three are those of functionals that match molecular beams, one of them RPBE), the mean absolute error was 0.41 eV (46% of the mean size) in rev-vdW-DF2, 0.50 (55%) in r²SCAN+rVV10, 0.35 (39%) in optB88-vdW and 0.16 (18%) in RPBE. On average rev-vdW-DF2 put the 7 from the gas 0.56 eV (77%) too low, the 5 splittings on the surface 0.29 eV (31%) too low and the 3 recombinations 0.28 eV (22%) too high. In rev-vdW-DF2, 29 differences between them of over 0.2 eV (0.87 on average) were 58% off, and 86% had the right sign. So rev-vdW-DF2 missed our pass mark (0.2 eV and 25%, with differences under 50% off and 85% right in sign). RPBE met it. Trends between faces are barely tested. No measured case had a halogen, a precursor or a large ligand, or was on Mo or a silicide.", "Against 9 binding energies of H, O and small molecules on Ru, Rh and Ir, derived from measurements, the mean absolute error was 0.33 eV (29% of the mean size) in rev-vdW-DF2, 0.49 (43%) in r²SCAN+rVV10, 0.33 (29%) in optB88-vdW and 0.29 (25%) in RPBE. In rev-vdW-DF2, all of them were too strong. RPBE's error is mostly that of NH₃ and two alkanes, which it binds too weakly or not at all. In rev-vdW-DF2, 7 differences between them of over 0.2 eV (0.61 on average) were 25% off, and 100% had the right sign. So rev-vdW-DF2 missed our pass mark (0.2 eV and 25%, with differences under 50% off and 85% right in sign). Trends between faces are barely tested. No measured case had a halogen, a precursor or a large ligand, or was on Mo or a compound."], "this_network": {"fragments": 61, "steps": {"with a saddle": 93, "with an estimated top": 2}, "layers": 14}, "how_steps_are_given": "Each functional's list is the reaction energy and the barrier (electronic, in eV), and log10 of the rate constant per second at 200, 300 and 400 °C. All are for the bare face, and count from reactants that lie apart, so crowding changes them. A rate is the constant times each reactant's coverage, and a landing's is for one site at its dose's pressure. The bonds and the prefactor are rev-vdW-DF2's, and the prefactor goes with the electronic barrier at 300 °C. The lists of fastest steps rank only scissions, chosen transfers and desorption, and not additions or most other reverse steps, which may be faster.", "cycle": {"simulation": "rev-vdW-DF2's at 200 °C", "outcome": "self-limited growth, with solid C favoured", "its last cycle's balance for each Rh atom, to two figures, without traces but with side reactions, which an endless supply of gas can make huge": "Rh(CH2CHCH2)(CO)2(g) + Al(CH3)3(g) + 0.38 H2(g) → RhAl(s) + 1.1 CH3CHCH2(g) + 0.21 C2H4(g) + 0.3 C2H2(g) + 2 CO(g) + 1.7 CH4(g)", "route": "One closed route along that cycle's net flows, for one unit of RhAl. Others run beside it, so its net reaction needn't be the balance.", "net": {"reaction": "Rh(CH2CHCH2)(CO)2(g) + Al(CH3)3(g) + 4/3 H2(g) → RhAl(s) + 11/9 CH3CHCH2(g) + 2 CO(g) + 7/3 CH4(g)", "electronic energy, and free energy at 200, 300 and 400 °C with each gas at 1 bar, in eV": {"rev-vdW-DF2": [-2.86, -3.87, -4.11, -4.34], "r²SCAN+rVV10": [-3.09, -4.11, -4.35, -4.57], "optB88-vdW": [-2.73, -3.74, -3.98, -4.21], "RPBE": [-2.8, -3.82, -4.06, -4.28]}, "agreement": "The functionals agree on the sign at 300 °C, where they differ by up to 0.37 eV, or 9% of its mean size.", "by_other_methods": {"about": "Enthalpy at 298 K, partly from measurement. The gases and the solid's free atoms are in each method, in Gaussians, with rev-vdW-DF2's vibrations. The atoms condense by their elements' measured enthalpies of sublimation (CRC Handbook, 2000), and a compound forms from its elements in rev-vdW-DF2. It has no spin–orbit coupling, whose lowering of a heavy atom would put deposition further downhill. No rate or simulation uses it. Against the tabulated enthalpies of 12 reductions of gaseous halides and oxides by H₂, the mean absolute error was 0.46 eV (20% of the mean size) in ωB97M-V, 0.55 (23%) in ωB97M(2) and 0.35 (15%) in CCSD(T). So ωB97M-V missed our pass mark (0.5 eV and 15%). On the 26 reactions by which the slabs' methods were checked, the mean absolute error was 0.72 eV (21% of the mean size) in ωB97M-V, 0.85 (25%) in ωB97M(2) and 0.32 (9.4%) in CCSD(T). On the 3 that burn ligands, the mean absolute error was 1.68 eV (2.7% of the mean size) in ωB97M-V, 1.68 (2.7%) in ωB97M(2) and 0.32 (2.1%) in CCSD(T) (on the 1 that gave a value). No scored case had Rh or Ir.", "enthalpy_at_25_°C_eV": {"CCSD(T)": -3.38, "ωB97M-V": -3.67, "ωB97M(2)": -3.1}}}, "doses": [{"dose": "Rh(CH2CHCH2)(CO)2", "sum": "Rh(CH2CHCH2)(CO)2(g) + Al* → RhAl(s) + 2/3 CH3CHCH2(g) + 1/3 CH2CCH* + 2 CO(g)", "steps": [{"step": "Rh(CH2CHCH2)(CO)2(g) → Rh(CH2CHCH2)(CO)2*", "rev-vdW-DF2": [-2.96, 0.0, 3.8, 3.7, 3.7], "r²SCAN+rVV10": [-3.33, 0.0, 3.8, 3.7, 3.7], "optB88-vdW": [-2.89, 0.0, 3.8, 3.7, 3.7], "RPBE": [-1.47, 0.0, 3.8, 3.7, 3.7]}, {"step": "Rh(CH2CHCH2)(CO)2* → Rh(CO)2* + CH2CHCH2*", "rev-vdW-DF2": [-0.3, 0.53, 8.6, 9.5, 10.1], "r²SCAN+rVV10": [-0.29, 0.51, 8.8, 9.6, 10.2], "optB88-vdW": [-0.26, 0.51, 8.8, 9.6, 10.2], "RPBE": [-0.15, 0.77, 6.0, 7.3, 8.3], "bonds_at_the_saddle": "Rh–C 2.81 Å", "log10_prefactor": 14.1}, {"step": "Rh(CO)2* → Rh(CO)* + CO*", "rev-vdW-DF2": [0.37, 0.65, 6.3, 7.5, 8.4], "r²SCAN+rVV10": [0.34, 0.61, 6.8, 8.0, 8.8], "optB88-vdW": [0.32, 0.63, 6.5, 7.7, 8.5], "RPBE": [0.16, 0.62, 6.7, 7.8, 8.6], "bonds_at_the_saddle": "Rh–C 2.63 Å", "log10_prefactor": 13.3}, {"step": "CH2CHCH2* → CH2CHCH* + H*", "times": "1/3", "rev-vdW-DF2": [0.54, 1.05, 3.1, 4.8, 6.0], "r²SCAN+rVV10": [0.45, 1.0, 3.7, 5.3, 6.4], "optB88-vdW": [0.61, 1.13, 2.3, 4.1, 5.4], "RPBE": [0.67, 1.18, 1.8, 3.7, 5.1], "bonds_at_the_saddle": "C–H 1.65 Å", "log10_prefactor": 14.1}, {"step": "CH2CHCH* → CH2CCH* + H*", "times": "1/3", "rev-vdW-DF2": [-0.43, 0.82, 5.6, 6.9, 7.9], "r²SCAN+rVV10": [-0.51, 0.85, 5.4, 6.7, 7.6], "optB88-vdW": [-0.33, 0.89, 4.9, 6.3, 7.3], "RPBE": [-0.35, 0.94, 4.4, 5.9, 7.0], "bonds_at_the_saddle": "C–H 1.49 Å", "log10_prefactor": 14.1}, {"step": "CH2CHCH2* + H* → CH3CHCH2*", "times": "2/3", "rev-vdW-DF2": [0.12, 0.78, 4.6, 6.1, 7.2], "r²SCAN+rVV10": [0.17, 0.81, 4.3, 5.9, 7.0], "optB88-vdW": [0.03, 0.81, 4.3, 5.9, 7.0], "RPBE": [-0.07, 0.76, 4.9, 6.3, 7.4], "bonds_at_the_saddle": "C–H 1.55 Å", "log10_prefactor": 13.0}, {"step": "CH3CHCH2* → CH3CHCH2(g)", "times": "2/3", "rev-vdW-DF2": [1.03, 1.03, 6.9, 8.6, 9.8], "r²SCAN+rVV10": [1.19, 1.19, 5.1, 7.2, 8.6], "optB88-vdW": [0.98, 0.98, 7.4, 9.0, 10.2], "RPBE": [0.2, 0.2, 13.0, 13.1, 13.1], "log10_prefactor": 17.7}, {"step": "Rh(CO)* → Rh* + CO*", "rev-vdW-DF2": [0.17, 0.42, 8.1, 8.8, 9.4], "r²SCAN+rVV10": [0.16, 0.38, 8.6, 9.2, 9.7], "optB88-vdW": [0.18, 0.46, 7.7, 8.5, 9.1], "RPBE": [0.15, 0.56, 6.6, 7.6, 8.4], "bonds_at_the_saddle": "Rh–C 2.50 Å", "log10_prefactor": 12.6}, {"step": "CO* → CO(g)", "times": "2", "rev-vdW-DF2": [1.88, 1.88, -3.6, -0.3, 2.0], "r²SCAN+rVV10": [2.06, 2.06, -5.5, -1.9, 0.7], "optB88-vdW": [1.81, 1.81, -2.9, 0.3, 2.5], "RPBE": [1.52, 1.52, 0.2, 2.9, 4.7], "log10_prefactor": 16.3}, {"step": "Rh* → Rh(s)", "reaction_energy_eV": {"rev-vdW-DF2": -1.04, "r²SCAN+rVV10": -1.07, "optB88-vdW": -0.93, "RPBE": -0.76}}, {"step": "2/5 Rh(s) + Al* → 1/5 Rh2Al5(s)", "times": "5/2", "reaction_energy_eV": {"rev-vdW-DF2": -0.42, "r²SCAN+rVV10": -0.54, "optB88-vdW": -0.41, "RPBE": -0.66}}, {"step": "1/3 Rh2Al5(s) → 2/3 RhAl(s) + Al*", "times": "3/2", "reaction_energy_eV": {"rev-vdW-DF2": -0.32, "r²SCAN+rVV10": -0.27, "optB88-vdW": -0.33, "RPBE": -0.08}}]}, {"dose": "Al(CH3)3", "sum": "Al(CH3)3(g) → Al(CH3)* + 2/9 CH2CCH* + 4/3 CH4(g)", "steps": [{"step": "Al(CH3)3(g) → Al(CH3)3*", "rev-vdW-DF2": [-1.47, 0.0, 5.0, 4.9, 4.9], "r²SCAN+rVV10": [-1.67, 0.0, 5.0, 4.9, 4.9], "optB88-vdW": [-1.43, 0.0, 5.0, 4.9, 4.9], "RPBE": [-0.42, 0.0, 3.9, 3.4, 3.0]}, {"step": "Al(CH3)3* → Al(CH3)2* + CH3*", "rev-vdW-DF2": [-0.13, 0.0, 13.0, 13.1, 13.1], "r²SCAN+rVV10": [-0.29, 0.0, 13.0, 13.1, 13.1], "optB88-vdW": [-0.01, 0.03, 12.8, 12.8, 12.8], "RPBE": [-0.05, 0.02, 12.9, 12.9, 12.9], "bonds_at_the_saddle": "Al–C 3.10 Å", "log10_prefactor": 13.1}, {"step": "Al(CH3)2* → Al(CH3)* + CH3*", "rev-vdW-DF2": [-0.3, 10.3, 10.7, 11.0], "r²SCAN+rVV10": [-0.35, 0.29, 9.8, 10.3, 10.7], "optB88-vdW": [0.2, 10.8, 11.2, 11.4], "RPBE": [-0.24, 10.3, 10.7, 11.0], "bonds_at_the_saddle": "Al–C 2.70 Å", "log10_prefactor": 12.9}, {"step": "CH3* → CH2* + H*", "times": "2/3", "rev-vdW-DF2": [0.26, 0.64, 7.1, 8.1, 8.9], "r²SCAN+rVV10": [0.29, 0.7, 6.5, 7.6, 8.4], "optB88-vdW": [0.32, 0.71, 6.4, 7.5, 8.4], "RPBE": [0.34, 0.7, 6.5, 7.7, 8.5], "bonds_at_the_saddle": "C–H 1.73 Å", "log10_prefactor": 13.8}, {"step": "CH2* → CH* + H*", "times": "4/9", "rev-vdW-DF2": [-0.01, 0.64, 7.3, 8.3, 9.0], "r²SCAN+rVV10": [-0.1, 0.7, 6.7, 7.8, 8.6], "optB88-vdW": [-0.03, 0.65, 7.2, 8.2, 9.0], "RPBE": [0.1, 0.74, 6.2, 7.5, 8.3], "bonds_at_the_saddle": "C–H 1.68 Å", "log10_prefactor": 13.9}, {"step": "CH2* + CH* → CH2CH*", "times": "2/9", "rev-vdW-DF2": [-1.03, 0.56, 6.8, 7.9, 8.7], "r²SCAN+rVV10": [-1.01, 0.68, 5.6, 6.9, 7.8], "optB88-vdW": [-0.99, 0.58, 6.6, 7.8, 8.5], "RPBE": [-1.16, 0.52, 7.3, 8.2, 9.0], "bonds_at_the_saddle": "C–C 2.51 Å", "log10_prefactor": 12.8}, {"step": "CH2CH* → CH2C* + H*", "times": "2/9", "rev-vdW-DF2": [0.13, 0.51, 8.9, 9.6, 10.2], "r²SCAN+rVV10": [0.15, 0.53, 8.6, 9.4, 10.0], "optB88-vdW": [0.12, 0.5, 8.9, 9.7, 10.2], "RPBE": [0.63, 7.6, 8.6, 9.3], "bonds_at_the_saddle": "C–H 1.71 Å", "log10_prefactor": 14.1}, {"step": "CH2C* + CH* → CH2CCH*", "times": "2/9", "rev-vdW-DF2": [-1.12, 0.65, 6.0, 7.3, 8.1], "r²SCAN+rVV10": [-1.21, 0.69, 5.6, 6.9, 7.8], "optB88-vdW": [-1.01, 0.74, 5.1, 6.4, 7.4], "RPBE": [-1.23, 0.57, 6.8, 7.9, 8.6], "bonds_at_the_saddle": "C–C 2.09 Å", "log10_prefactor": 12.9}, {"step": "CH3* + H* → CH4*", "times": "4/3", "rev-vdW-DF2": [-0.16, 0.65, 6.6, 7.9, 8.8], "r²SCAN+rVV10": [0.01, 0.78, 5.1, 6.7, 7.8], "optB88-vdW": [-0.31, 0.62, 6.9, 8.2, 9.1], "RPBE": [-0.58, 0.51, 8.0, 9.1, 9.8], "bonds_at_the_saddle": "C–H 1.60 Å", "log10_prefactor": 13.6}, {"step": "CH4* → CH4(g)", "times": "4/3", "rev-vdW-DF2": [0.12, 0.12, 11.4, 11.4, 11.4], "r²SCAN+rVV10": [0.15, 0.15, 11.1, 11.2, 11.2], "optB88-vdW": [0.16, 0.16, 11.0, 11.1, 11.1], "RPBE": [-0.07, 0.0, 13.0, 13.1, 12.8], "log10_prefactor": 12.5}]}, {"dose": "H2", "sum": "Al(CH3)* + 5/9 CH2CCH* + 4/3 H2(g) → Al* + 5/9 CH3CHCH2(g) + CH4(g)", "steps": [{"step": "H2(g) → H2*", "times": "4/3", "rev-vdW-DF2": [-0.52, 0.0, 5.8, 5.7, 5.7], "r²SCAN+rVV10": [-0.71, 0.0, 5.8, 5.7, 5.7], "optB88-vdW": [-0.41, 0.0, 5.8, 5.7, 5.7], "RPBE": [-0.3, 0.0, 5.8, 5.7, 5.7]}, {"step": "H2* → 2 H*", "times": "4/3", "rev-vdW-DF2": [-0.47, 0.01, 13.0, 13.1, 13.1], "r²SCAN+rVV10": [-0.49, 0.0, 13.0, 13.1, 13.1], "optB88-vdW": [-0.45, 0.03, 13.0, 13.1, 13.1], "RPBE": [-0.43, 0.02, 13.0, 13.1, 13.1], "bonds_at_the_saddle": "H–H 1.18 Å", "log10_prefactor": 13.2}, {"step": "CH2CCH* + H* → CH2CHCH*", "times": "5/9", "rev-vdW-DF2": [0.43, 1.25, -0.3, 2.0, 3.7], "r²SCAN+rVV10": [0.51, 1.36, -1.5, 1.0, 2.8], "optB88-vdW": [0.33, 1.22, 0.0, 2.3, 3.9], "RPBE": [0.35, 1.29, -0.8, 1.6, 3.3], "bonds_at_the_saddle": "C–H 1.49 Å", "log10_prefactor": 13.0}, {"step": "CH2CHCH* + H* → CH2CHCH2*", "times": "5/9", "rev-vdW-DF2": [-0.54, 0.51, 7.3, 8.3, 9.0], "r²SCAN+rVV10": [-0.45, 0.56, 6.9, 7.9, 8.7], "optB88-vdW": [-0.61, 0.52, 7.3, 8.3, 9.0], "RPBE": [-0.67, 0.51, 7.3, 8.4, 9.1], "bonds_at_the_saddle": "C–H 1.65 Å", "log10_prefactor": 12.8}, {"step": "CH2CHCH2* + H* → CH3CHCH2*", "times": "5/9", "values": "as above"}, {"step": "CH3CHCH2* → CH3CHCH2(g)", "times": "5/9", "values": "as above"}, {"step": "Al(CH3)* + H* → AlH(CH3)*", "rev-vdW-DF2": [0.08, 0.11, 11.9, 12.2, 12.4], "r²SCAN+rVV10": [0.06, 0.1, 12.2, 12.4, 12.6], "optB88-vdW": [0.07, 0.1, 12.1, 12.4, 12.6], "RPBE": [0.06, 0.09, 12.2, 12.4, 12.6], "bonds_at_the_saddle": "Al–H 2.54 Å", "log10_prefactor": 13.2}, {"step": "AlH(CH3)* + H* → AlH2(CH3)*", "rev-vdW-DF2": [0.13, 0.15, 12.0, 12.3, 12.5], "r²SCAN+rVV10": [0.11, 0.14, 12.2, 12.4, 12.6], "optB88-vdW": [0.12, 0.15, 12.0, 12.3, 12.5], "RPBE": [0.11, 0.13, 12.2, 12.4, 12.6], "bonds_at_the_saddle": "Al–H 2.45 Å", "log10_prefactor": 13.6}, {"step": "AlH2(CH3)* → AlH2* + CH3*", "rev-vdW-DF2": [0.78, 1.17, -1.0, 1.1, 2.7], "r²SCAN+rVV10": [0.81, 1.27, -2.0, 0.3, 2.0], "optB88-vdW": [0.79, 1.11, -0.3, 1.7, 3.1], "RPBE": [1.04, 1.41, -3.5, -0.9, 0.9], "bonds_at_the_saddle": "Al–C 2.60 Å", "log10_prefactor": 11.5}, {"step": "AlH2* → AlH* + H*", "rev-vdW-DF2": [-0.07, 0.04, 13.0, 13.1, 13.1], "r²SCAN+rVV10": [-0.04, 0.05, 13.0, 13.0, 13.1], "optB88-vdW": [-0.05, 0.05, 13.0, 13.0, 13.1], "RPBE": [-0.04, 0.05, 13.0, 13.0, 13.1], "bonds_at_the_saddle": "Al–H 2.56 Å", "log10_prefactor": 13.4}, {"step": "AlH* → Al* + H*", "rev-vdW-DF2": [-0.04, 0.34, 9.8, 10.4, 10.8], "r²SCAN+rVV10": [-0.04, 0.37, 9.5, 10.2, 10.6], "optB88-vdW": [0.04, 0.42, 8.9, 9.7, 10.2], "RPBE": [0.12, 0.48, 8.3, 9.2, 9.8], "bonds_at_the_saddle": "Al–H 2.19 Å", "log10_prefactor": 13.4}, {"step": "CH3* + H* → CH4*", "values": "as above"}, {"step": "CH4* → CH4(g)", "values": "as above"}]}]}, "competing_reactions": {"fastest_steps_of_each_reactant_and_ligand": {"Rh(CH2CHCH2)(CO)2*": [{"step": "Rh(CH2CHCH2)(CO)2* → Rh(CH2CHCH2)(CO)* + CO*", "rev-vdW-DF2": [-0.41, 0.28, 10.0, 10.5, 10.9], "r²SCAN+rVV10": [-0.46, 0.27, 10.1, 10.6, 11.0], "optB88-vdW": [-0.42, 0.26, 10.2, 10.7, 11.1], "RPBE": [-0.52, 0.2, 10.9, 11.3, 11.5], "bonds_at_the_saddle": "Rh–C 2.88 Å", "log10_prefactor": 13.0}, {"step": "Rh(CH2CHCH2)(CO)2* → Rh(CO)2* + CH2CHCH2*", "values": "as above"}, {"step": "Rh(CH2CHCH2)(CO)2* + H* → Rh(CO)2* + CH3CHCH2*", "note": "Its top is the highest of several saddles.", "rev-vdW-DF2": [-0.18, 0.76, 4.7, 6.1, 7.1], "r²SCAN+rVV10": [-0.12, 0.84, 3.9, 5.4, 6.5], "optB88-vdW": [-0.23, 0.78, 4.5, 6.0, 7.0], "RPBE": [-0.22, 0.97, 2.5, 4.3, 5.6], "bonds_at_the_saddle": "Rh–C 2.26 Å, C–H 1.65 Å", "log10_prefactor": 12.8}, {"step": "Rh(CH2CHCH2)(CO)2* → Rh(CH2CHCH2)(CO)2(g)", "rev-vdW-DF2": [2.96, 2.96, -12.1, -6.8, -3.1], "r²SCAN+rVV10": [3.33, 3.33, -16.1, -10.0, -5.8], "optB88-vdW": [2.89, 2.89, -11.4, -6.2, -2.6], "RPBE": [1.47, 1.47, 3.7, 6.3, 8.1], "log10_prefactor": 19.2}], "Al(CH3)3*": [{"step": "Al(CH3)3* → Al(CH3)2* + CH3*", "values": "as above"}, {"step": "Al(CH3)3* → Al(CH3)3(g)", "rev-vdW-DF2": [1.47, 1.47, 2.9, 5.4, 7.2], "r²SCAN+rVV10": [1.67, 1.67, 0.7, 3.7, 5.7], "optB88-vdW": [1.43, 1.43, 3.3, 5.8, 7.5], "RPBE": [0.42, 0.42, 13.0, 13.1, 13.1], "log10_prefactor": 18.3}], "H2*": [{"step": "H2* → 2 H*", "values": "as above"}, {"step": "H2* → H2(g)", "rev-vdW-DF2": [0.52, 0.52, 9.4, 10.3, 10.9], "r²SCAN+rVV10": [0.71, 0.71, 7.3, 8.5, 9.4], "optB88-vdW": [0.41, 0.41, 10.5, 11.2, 11.6], "RPBE": [0.3, 0.3, 11.7, 12.1, 12.5], "log10_prefactor": 14.8}], "CH2CHCH2*": [{"step": "CH2CHCH2* → CH2CHCH* + H*", "values": "as above"}], "CO*": [{"step": "CO* → CO(g)", "values": "as above"}, {"step": "CO* → C* + O*", "rev-vdW-DF2": [1.41, 2.69, -16.0, -11.1, -7.7], "r²SCAN+rVV10": [1.41, 2.88, -17.9, -12.7, -9.0], "optB88-vdW": [1.26, 2.67, -15.8, -10.9, -7.5], "RPBE": [1.98, 3.08, -20.1, -14.5, -10.6], "bonds_at_the_saddle": "C–O 1.78 Å", "log10_prefactor": 12.6}], "CH3*": [{"step": "CH3* → CH2* + H*", "values": "as above"}, {"step": "CH3* → CH3(g)", "rev-vdW-DF2": [1.93, 1.93, -3.2, 0.2, 2.5], "r²SCAN+rVV10": [1.9, 1.9, -2.9, 0.4, 2.7], "optB88-vdW": [1.83, 1.83, -2.2, 1.0, 3.3], "RPBE": [1.36, 1.36, 2.9, 5.2, 6.8], "log10_prefactor": 17.1}]}, "the_precursor_alone": {"about": "One dose and purge of the precursor on the clean face at 400 °C, in rev-vdW-DF2's simulation.", "gases_given_off_less_taken_up_per_nm2": {"CO(g)": 9.9, "H2(g)": 5.1, "Rh(CH2CHCH2)(CO)2(g)": -5.0, "C2H2(g)": 0.96, "CH3CHCH2(g)": 0.77}, "left_on_each_nm2": {"CH2CCH*": 2.7, "C2*": 1.3, "Rh*": 0.51}, "one_of_its_routes": "Rh(CH2CHCH2)(CO)2(g) → Rh(s) + CH2CCH* + 2 CO(g) + H2(g)", "steps": [{"step": "Rh(CH2CHCH2)(CO)2(g) → Rh(CH2CHCH2)(CO)2*", "values": "as above"}, {"step": "Rh(CH2CHCH2)(CO)2* → Rh(CO)2* + CH2CHCH2*", "values": "as above"}, {"step": "Rh(CO)2* → Rh(CO)* + CO*", "values": "as above"}, {"step": "CH2CHCH2* → CH2CHCH* + H*", "values": "as above"}, {"step": "CH2CHCH* → CH2CCH* + H*", "values": "as above"}, {"step": "Rh(CO)* → Rh* + CO*", "values": "as above"}, {"step": "CO* → CO(g)", "times": "2", "values": "as above"}, {"step": "2 H* → H2*", "rev-vdW-DF2": [0.47, 0.48, 7.8, 8.9, 9.7], "r²SCAN+rVV10": [0.49, 0.49, 7.6, 8.8, 9.6], "optB88-vdW": [0.45, 0.48, 8.0, 9.1, 9.9], "RPBE": [0.43, 0.45, 8.3, 9.3, 10.0], "bonds_at_the_saddle": "H–H 1.18 Å", "log10_prefactor": 13.2}, {"step": "H2* → H2(g)", "values": "as above"}, {"step": "Rh* → Rh(s)", "values": "as above"}]}, "by_thermodynamics": {"about": "Each reactant's most favourable overall reaction by itself or with the film, whatever its rate, among the calculated solids and this network's gases, by rev-vdW-DF2's free energy at 300 °C.", "Rh(CH2CHCH2)(CO)2": {"reaction": "4/3 RhAl(s) + Rh(CH2CHCH2)(CO)2(g) → 2/3 Al2O3(s) + 7/3 Rh(s) + 15/4 C(s) + 5/4 CH4(g)", "electronic energy, and free energy at 200, 300 and 400 °C with each gas at 1 bar, in eV": {"rev-vdW-DF2": [-6.98, -6.38, -6.26, -6.13], "r²SCAN+rVV10": [-7.45, -6.85, -6.73, -6.6], "optB88-vdW": [-7.31, -6.71, -6.59, -6.46], "RPBE": [-4.57, -3.97, -3.85, -3.72]}, "agreement": "The functionals agree on the sign at 300 °C, where they differ by up to 2.88 eV, or 49% of its mean size."}, "Al(CH3)3": {"reaction": "Al(CH3)3(g) → 1/4 Al4C3(s) + 9/4 CH4(g)", "electronic energy, and free energy at 200, 300 and 400 °C with each gas at 1 bar, in eV": {"rev-vdW-DF2": [-1.58, -1.92, -1.98, -2.05], "r²SCAN+rVV10": [-1.71, -2.04, -2.11, -2.17], "optB88-vdW": [-1.54, -1.87, -1.94, -2.01], "RPBE": [-1.28, -1.62, -1.69, -1.75]}, "agreement": "The functionals agree on the sign at 300 °C, where they differ by up to 0.42 eV, or 22% of its mean size."}, "H2": "none"}, "decomposition_in_the_gas": {"method": "Single points in Gaussian bases in our DFT code, on PBE0-D3(BJ) structures, for the single steps that a search with the learned potential OrbMol-v2 found likeliest. Saddles have transition-state theory's rates, and bonds that break without one a ceiling, from rejoining at every collision. The rates are for 10 Pa of the vapour in 100 Pa of N2, and are forward ones alone, so less is lost where the products rejoin. Surfaces, chains and routes of several steps aren't counted, and can be far faster. Against 5 measured rates of silanes' and aluminium alkyls' eliminations at high pressure, the rates were off by a mean factor of 18.1 in ωB97M-V, 19.8 in PBE0-D3(BJ) and 86.0 in r²SCAN-D4. As free-energy barriers, in ωB97M-V, 8 differences between them of over 0.2 eV (0.68 on average) were 29% off, and 100% had the right sign. So ωB97M-V missed our pass mark (tenfold, with differences under 50% off and 85% right in sign). No transition metal's rate was checked, nor the slowing at low pressure. These rates aren't in the simulation.", "Rh(CH2CHCH2)(CO)2": {"fastest_at_400_°C": "Rh(CH2CHCH2)(CO)2 → Rh(CH2CHCH2)(CO) + CO", "log10 of a ceiling on the calculated channels' forward rate per second at 200, 300 and 400 °C": {"ωB97M-V": [-1.3, 1.8, 3.7], "PBE0-D3(BJ)": [-3.8, 0.0, 2.5], "r²SCAN-D4": [-5.3, -1.3, 1.5], "ωB97M(2)": [-3.3, 0.4, 2.8], "CCSD(T)": [-2.2, 1.2, 3.3]}}, "Al(CH3)3": {"fastest_at_400_°C": "Al(CH3)3 → Al(CH3)2 + CH3", "log10 of a ceiling on the calculated channels' forward rate per second at 200, 300 and 400 °C": {"ωB97M-V": [-21.6, -14.8, -9.9], "PBE0-D3(BJ)": [-18.9, -12.6, -8.1], "r²SCAN-D4": [-17.6, -11.4, -7.1], "ωB97M(2)": [-21.1, -14.3, -9.6], "CCSD(T)": [-20.3, -13.7, -9.0]}}, "H2": {"fastest_at_400_°C": "H2 → 2 H", "log10 of a ceiling on the calculated channels' forward rate per second at 200, 300 and 400 °C": {"ωB97M-V": [-39.8, -31.6, -25.8], "PBE0-D3(BJ)": [-38.0, -30.1, -24.5], "r²SCAN-D4": [-39.4, -31.3, -25.6], "ωB97M(2)": [-39.8, -31.6, -25.8], "CCSD(T)": [-40.2, -31.9, -26.1]}}}}, "simulated_growth": {"about": "Simulated every 25 °C. Growth is the metal's atoms a nm² in the last cycle, and counts from 0.15. It's unlimited, as in chemical vapour deposition, if it's over 30 or if a dose of the precursor by itself still deposits over a quarter as much after 200 to 1,900 s of it, on the shared steps, which lack any traps or routes that this cycle's add. That deposit may then still be changing, by tenfold or more. What one reactant deposits otherwise is named at about that share, and etching is a net loss of the metal. Such rates assume an endless supply of gas. Self-limited growth needn't be saturated, since the cycle may clear the residues that stop a reactant by itself. A window is where growth is self-limited, the metal's share of the deposit is within 9 at.% of the film's, the precursor doesn't go on depositing with its residues, and no foreign solid is named. One is named only if it's favoured at the end of every dose (in unlimited growth, of the precursor's), among the elements and the incomplete set of compounds, nearly all binary, that were calculated. The face also has to hold over one atom a nm² of each of its foreign elements, even if only in whole ligands, so a solid may be favoured within a window too. Of several, the one that gains most for each of its atoms is named, though another may be more stable. Where the cycles swing, and no solid passes that test in all of them, one that passes it in over half of them is named. Wherever growth passed those tests as self-limited, up to five cycles were also run with the precursor's dose 100 times as long, and likewise with that of any co-reactant with Al or Zn. The precursor's part of a deposit is its metal, and that co-reactant's is all the rest. Unless that part was then under 4.5 atoms a nm², or under 7.5 times the usual growth, whole runs followed with the dose 10 and 100 times as long, and one that swings gives its mean. A rise from one length to the next is steep if each usual dose's length adds over 0.15 atoms a nm², and over a quarter of the usual growth. Growth doesn't count as self-limited where that part passes 45 atoms a nm² (80 for the precursor on a metal, with a co-reactant of Si or B, or with one of Al or Zn where the precursor alone deposits under 0.15) with or after a steep rise, even if it then levels off. Where the hundredfold dose gave under 45, but over 13.5 and over 22.5 times the usual growth, a dose 1,000 times as long was run too, which counts only if its own rise is steep. All those runs start from the clean face, which a longer dose can poison sooner, so a rise can be missed. The amounts are given up to 400 °C, and not for the further runs. All four functionals put every checked deposition from a halide, a carbonyl or RuO4 too far uphill, by about half of its enthalpy's mean size, so a lack of growth, or etching, may be false even where they agree.", "doubt": "The precursor's carbon has no sink in the model's main runs, so any that stays shuts the face, and limits the growth by assumption. A lack of deposition by the precursor alone, or a window's upper end, is therefore no sign that it's stable. In the other limit, if its carbon can also become graphite with no barrier, which may be too easy, the precursor alone first goes on depositing at 375 °C in rev-vdW-DF2. Only bare C atoms and chains become graphite, so any other fragments can jam the face, and delay that by over 100 K. At 400 °C in rev-vdW-DF2 the cycles don't settle, but swing, and their mean is given. Such swings need the model's uniform layer, and may not be real. In rev-vdW-DF2 at 400 °C a dose converts or removes nearly all of the main solid in the one layer within reach, so with a deeper reach it might go on. Whether rev-vdW-DF2 has a window rests on which adsorbates are assumed to crowd each other.", "rev-vdW-DF2": {"outcomes": {"50 °C": "no growth of RhAl, with solid Al2O3 favoured", "75 °C": "self-limited growth, off the film's composition, with solid Al2O3 favoured", "100 to 125 °C": "self-limited growth, off the film's composition", "150 to 175 °C": "self-limited growth, off the film's composition, with solid C favoured", "200 °C": "self-limited growth, with solid C favoured", "225 to 250 °C": "self-limited growth, off the film's composition, with solid C favoured", "275 to 325 °C": "self-limited growth, with solid C favoured", "350 °C": "growth; the co-reactant by itself, from the clean face, goes on depositing its own metal", "375 °C": "growth, off the film's composition; the co-reactant by itself, from the clean face, goes on depositing its own metal", "400 to 425 °C": "growth, off the film's composition; a dose converts or removes nearly all of the main solid within reach, so the amounts may depend on that assumed depth; the co-reactant by itself, from the clean face, goes on depositing its own metal", "450 to 475 °C": "the cycles deposit an excess of the co-reactant's metal, off the film's composition; a dose converts or removes nearly all of the main solid within reach, so the amounts may depend on that assumed depth; the co-reactant by itself, from the clean face, goes on depositing its own metal", "500 to 525 °C": "the cycles deposit an excess of the co-reactant's metal, off the film's composition; a dose converts or removes nearly all of the main solid within reach, so the amounts may depend on that assumed depth", "550 °C": "self-limited growth, off the film's composition; a dose converts or removes nearly all of the main solid within reach, so the amounts may depend on that assumed depth", "575 to 600 °C": "self-limited growth, off the film's composition", "625 °C": "growth, off the film's composition; a dose converts or removes nearly all of the main solid within reach, so the amounts may depend on that assumed depth; the deposit rises steeply with a longer dose of Al(CH3)3, to several layers", "650 °C": "growth, off the film's composition; the co-reactant by itself, from the clean face, goes on depositing its own metal"}, "°C": [100, 150, 200, 250, 300, 350, 400], "Rh in a cycle": [0.89, 1.8, 4.9, 9.0, 8.4, 8.0, 7.8], "Al in a cycle": [0, 0.16, 4.9, 5.8, 8.5, 8.4, 19], "Rh from the precursor alone, with no sink for its carbon": [0, 0, 0, 0, 0], "Rh from the precursor alone, if its residues can form solids, and its carbon graphite, with no barrier": [0, 0, 0, 0, 0, 5.0], "atoms from Al(CH3)3 alone, in one dose after a long exposure of the clean face": [0, 0, 0.084, 0.56, 3.0, 13], "earlier_cycles_that_did_grow_where_the_last_doesn't,_if_ten_or_more": {"50 °C": 10}, "where_the_layer_swings_from_cycle_to_cycle_so_that_the_last_ones'_mean_is_given": "375 to 425 and 525 °C", "C left in broken ligands by its first dose": [0.21, 5.2, 6.9, 12, 12, 12, 11], "at_50_°C_where_the_cycles_give_no_growth": {"left_on_each_nm2": {"Al(CH3)*": 6.3, "Rh(CO)2*": 2.9, "H*": 0.95, "CH2CCH*": 0.51}, "most_limiting_step": "CH2CHCH2* + H* → CH3CHCH2*, in the dose and purge of H2. Its barrier on the bare face is 0.78 eV. Made ten times faster both ways, it raises the growth a few cycles later from 0.02 to 1.1, the most of 6 tried that pile up no residue. Over the last 20 of 200 more cycles the mean growth is 1.5 with that haste, and 0.02 without."}}, "r²SCAN+rVV10": {"outcomes": {"50 °C": "no growth of RhAl, with solid Al2O3 favoured", "75 °C": "self-limited growth, off the film's composition, with solid Al2O3 favoured", "100 to 150 °C": "self-limited growth, off the film's composition", "175 to 200 °C": "self-limited growth, off the film's composition, with solid Al2O3 favoured", "225 to 250 °C": "self-limited growth, with solid C favoured", "275 °C": "self-limited growth, off the film's composition", "300 to 350 °C": "self-limited growth", "375 to 425 °C": "growth; the co-reactant by itself, from the clean face, goes on depositing its own metal", "450 °C": "growth, off the film's composition; a dose converts or removes nearly all of the main solid within reach, so the amounts may depend on that assumed depth; the co-reactant by itself, from the clean face, goes on depositing its own metal", "475 °C": "growth; the co-reactant by itself, from the clean face, goes on depositing its own metal", "500 °C": "growth, off the film's composition; the co-reactant by itself, from the clean face, goes on depositing its own metal", "525 to 550 °C": "the cycles deposit an excess of the co-reactant's metal, off the film's composition; a dose converts or removes nearly all of the main solid within reach, so the amounts may depend on that assumed depth; the co-reactant by itself, from the clean face, goes on depositing its own metal", "575 °C": "the cycles deposit an excess of the co-reactant's metal, off the film's composition; a dose converts or removes nearly all of the main solid within reach, so the amounts may depend on that assumed depth", "600 to 650 °C": "self-limited growth, off the film's composition; a dose converts or removes nearly all of the main solid within reach, so the amounts may depend on that assumed depth"}, "°C": [100, 150, 200, 250, 300, 350, 400], "Rh in a cycle": [0.22, 0.59, 3.1, 8.2, 8.7, 9.6, 8.7], "Al in a cycle": [0, 0.022, 0.75, 6.0, 8.3, 9.7, 8.9], "Rh from the precursor alone, with no sink for its carbon": [0.0062, 0.011, 0.0088, 0, 0, 0, 0.0093], "Rh from the precursor alone, if its residues can form solids, and its carbon graphite, with no barrier": [0.0062, 0.011, 0.0088, 0, 0, 0, 0.014], "atoms from Al(CH3)3 alone, in one dose after a long exposure of the clean face": [0, 0, 0, 0.18, 1.3, 5.8], "atoms a nm² in a cycle with longer doses of Rh(CH2CHCH2)(CO)2": {"100 °C, where a longer dose's amounts are still changing": {"times as long": [1, 10, 100], "Rh": [0.22, 0.51]}}, "still_changing_in_the_last_cycle": "125 °C", "where_the_layer_swings_from_cycle_to_cycle_so_that_the_last_ones'_mean_is_given": "425 to 450 °C", "C left in broken ligands by its first dose": [0.45, 4.3, 4.7, 9.2, 12, 12, 12], "at_50_°C_where_the_cycles_give_no_growth": {"left_on_each_nm2": {"H*": 6.3, "Rh(CO)2*": 3.4, "Al(CH3)*": 2.9, "AlH(CH3)*": 2.6}, "most_limiting_step": "Rh(CO)* → Rh* + CO*, in the dose and purge of Al(CH3)3. Its barrier on the bare face is 0.38 eV. Made ten times faster both ways, it raises the growth a few cycles later from 0.0062 to 0.025, the most of 6 tried that pile up no residue. Over the last 20 of 200 more cycles the mean growth is 0.025 with that haste, and 0.0062 without. It makes a bare adatom, which real growth may not need."}}, "optB88-vdW": {"outcomes": {"50 °C": "no growth of RhAl", "75 to 100 °C": "self-limited growth, off the film's composition, with solid Al2O3 favoured", "125 °C": "self-limited growth", "150 °C": "self-limited growth, off the film's composition, with solid C favoured", "175 to 200 °C": "self-limited growth, with solid C favoured", "225 to 250 °C": "self-limited growth, off the film's composition, with solid C favoured", "275 to 350 °C": "self-limited growth, with solid C favoured", "375 °C": "self-limited growth, off the film's composition, with solid C favoured", "400 to 425 °C": "self-limited growth, off the film's composition; a dose converts or removes nearly all of the main solid within reach, so the amounts may depend on that assumed depth", "450 °C": "self-limited growth, off the film's composition", "475 °C": "self-limited growth, off the film's composition; a dose converts or removes nearly all of the main solid within reach, so the amounts may depend on that assumed depth", "500 to 600 °C": "self-limited growth", "625 °C": "growth, off the film's composition; the deposit rises steeply with a longer dose of Al(CH3)3, to several layers", "650 °C": "growth, off the film's composition; a dose converts or removes nearly all of the main solid within reach, so the amounts may depend on that assumed depth; the co-reactant by itself, from the clean face, goes on depositing its own metal"}, "°C": [100, 150, 200, 250, 300, 350, 400], "Rh in a cycle": [2.8, 1.4, 6.5, 10, 9.5, 8.0, 8.2], "Al in a cycle": [0.013, 0.23, 4.8, 5.6, 9.5, 8.3, 18], "Rh from the precursor alone, with no sink for its carbon": [0, 0, 0, 0, 0], "Rh from the precursor alone, if its residues can form solids, and its carbon graphite, with no barrier": [0, 0, 0, 0, 0, 5.5], "atoms from Al(CH3)3 alone, in one dose after a long exposure of the clean face": [0, 0, 0, 0.012, 0.062, 0.015], "where_the_layer_swings_from_cycle_to_cycle_so_that_the_last_ones'_mean_is_given": "375 to 475 °C", "C left in broken ligands by its first dose": [0.0087, 6.9, 8.9, 12, 12, 12, 9.8], "at_50_°C_where_the_cycles_give_no_growth": {"left_on_each_nm2": {"Al(CH3)*": 6.0, "Rh(CH2CHCH2)(CO)*": 2.9, "CH2CCH*": 0.26, "H*": 0.11}, "most_limiting_step": "CO* → CO(g), in the dose and purge of Rh(CH2CHCH2)(CO)2. Its barrier on the bare face is 1.81 eV. Made ten times faster both ways, it raises the growth a few cycles later from 0.0019 to 0.0031, the most of 8 tried that pile up no residue. Over the last 20 of 200 more cycles the mean growth is 0.0032 with that haste, and 0.002 without."}}, "RPBE": {"outcomes": {"50 to 150 °C": "no growth of RhAl", "175 °C": "self-limited growth, off the film's composition", "200 to 325 °C": "self-limited growth, off the film's composition, with solid C favoured", "350 to 450 °C": "self-limited growth, with solid C favoured", "475 °C": "self-limited growth", "500 to 650 °C": "self-limited growth, off the film's composition"}, "°C": [100, 150, 200, 250, 300, 350, 400], "Rh in a cycle": [0.086, 0.081, 0.91, 4.6, 5.0, 5.1, 6.2], "Al in a cycle": [0, 0, 0.078, 0.32, 5.2, 6.6], "Rh from the precursor alone, with no sink for its carbon": [0, 0, 0, 0, 0, 0.014, 0.011], "Rh from the precursor alone, if its residues can form solids, and its carbon graphite, with no barrier": [0, 0, 0, 0, 0, 0.24, 7.1], "still_changing_in_the_last_cycle": "100 °C", "earlier_cycles_that_did_grow_where_the_last_doesn't,_if_ten_or_more": {"100 °C": 78}, "C left in broken ligands by its first dose": [0.091, 6.6, 12, 12, 12, 12, 9.8], "at_150_°C_where_the_cycles_give_no_growth": {"left_on_each_nm2": {"Al(CH3)*": 4.8, "CH2CCH*": 3.9, "Rh*": 0.41}, "most_limiting_step": "H2* → H2(g), in the dose and purge of Rh(CH2CHCH2)(CO)2. Its barrier on the bare face is 0.30 eV. Made ten times faster both ways, it raises the growth a few cycles later from 0.08 to 0.14, the most of 6 tried that pile up no residue. Over the last 20 of 200 more cycles the mean growth is 0.13 with that haste, and 0.075 without."}}, "rev-vdW-DF2, if every adsorbate crowds every other": {"50 °C": "no growth of RhAl, with solid Al2O3 favoured", "75 to 100 °C": "self-limited growth, off the film's composition, with solid Al2O3 favoured", "125 to 175 °C": "self-limited growth, off the film's composition", "200 °C": "self-limited growth, off the film's composition, with solid C favoured", "225 to 375 °C": "self-limited growth, off the film's composition", "400 to 425 °C": "self-limited growth", "450 to 475 °C": "unlimited growth, with solid C favoured", "500 to 650 °C": "unlimited growth, off the film's composition, with solid C favoured"}}, "one_simulated_cycle": {"about": "Cycle 9 of rev-vdW-DF2's simulation at 200 °C, on each nm². Only the largest amounts are given.", "doses": [{"dose": "Rh(CH2CHCH2)(CO)2", "gases_given_off_less_taken_up": {"CO(g)": 9.7, "Rh(CH2CHCH2)(CO)2(g)": -4.9, "H2(g)": 4.7, "CH3CHCH2(g)": 2.0, "CH4(g)": 0.84, "C2H2(g)": 0.42, "Al(CH2CHCH2)(CH3)2(g)": 0.17}, "left_after_its_purge": {"CH2CCH*": 2.8, "Al(CH3)*": 0.92, "C2*": 0.78, "CO*": 0.12, "C2H2*": 0.066}, "change_in_solids": {"RhAl(s)": 4.8, "Rh(s)": 0.082}}, {"dose": "Al(CH3)3", "gases_given_off_less_taken_up": {"CH4(g)": 6.5, "Al(CH3)3(g)": -5.1, "C2H2(g)": 1.0, "H2(g)": 0.32, "C2H4(g)": 0.26, "CO(g)": 0.12}, "left_after_its_purge": {"Al(CH3)*": 6.0, "CH2CCH*": 3.2, "C2*": 0.79}, "change_in_solids": {"RhAl(s)": 0.083, "Rh(s)": -0.061}}, {"dose": "H2", "gases_given_off_less_taken_up": {"H2(g)": -6.9, "CH3CHCH2(g)": 3.2, "CH4(g)": 1.1, "C2H4(g)": 0.77, "C2H2(g)": 0.018}, "left_after_its_purge": {"Al(CH3)*": 4.8, "Al*": 1.1}, "change_in_solids": {"RhAl(s)": 0.031, "Rh(s)": -0.021}}]}, "simulated_window_up_to_400_°C": {"rev-vdW-DF2": "none", "r²SCAN+rVV10": "300 to 350 °C", "optB88-vdW": "125 °C", "RPBE": "none", "agreement": "The functionals disagree on whether there is one.", "rev-vdW-DF2, if every adsorbate crowds every other": "400 °C", "what the precursor's own deposition leaves of each window if its carbon can also become graphite with no barrier": {"r²SCAN+rVV10": "300 to 350 °C", "optB88-vdW": "125 °C"}, "self-limited growth, without the window's other conditions": {"rev-vdW-DF2": "75 to 325 °C", "r²SCAN+rVV10": "75 to 350 °C", "optB88-vdW": "75 to 400 °C", "RPBE": "175 to 400 °C"}}}